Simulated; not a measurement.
{"formula": "BaSrY4O8", "space_group": "Pmc2_1", "property": "piezoelectric response", "method": {"name": "r²SCAN, from the Berry phases and stresses of strained cells, the Born charges and the vibrations at Γ, at 0 K", "program": "dft", "known_error": "In our tests of r²SCAN on three crystals like wurtzite, d₃₃ was 2 to 20% from the measured one, and a soft crystal's coefficients, or those whose electrons' and atoms' parts largely cancel, can be much further off."}, "notes": ["The coefficients are the independent ones of one domain, in Voigt's notation, with x along a and y in the plane of a and b. e is for a held strain, and d for a free crystal. Both change sign in the inverted crystal.", "The remaining notes are on the crystal's structure and ground state.", "The gap in r²SCAN is typically 20 to 30% too narrow, by our tests."], "structure": {"cell": {"a": 3.432, "b": 12.039, "c": 10.248}, "sites": [["Ba", "2a", 0, 0.1, 0], ["Sr", "2b", 0.5, 0.3987, 0.4934], ["Y", "2a", 0, 0.1428, 0.6709], ["Y", "2a", 0, 0.3628, 0.17], ["Y", "2b", 0.5, 0.1438, 0.3256], ["Y", "2b", 0.5, 0.3658, 0.8209], ["O", "2a", 0, 0.0337, 0.2654], ["O", "2a", 0, 0.2732, 0.3703], ["O", "2a", 0, 0.3304, 0.67], ["O", "2a", 0, 0.4233, 0.9573], ["O", "2b", 0.5, 0.0893, 0.5372], ["O", "2b", 0.5, 0.1793, 0.8165], ["O", "2b", 0.5, 0.2345, 0.129], ["O", "2b", 0.5, 0.4663, 0.2315]], "relaxed_in": "r²SCAN", "starting_structure": "a calculated one from the Materials Project"}, "values": {"largest_longitudinal_e_C_per_m2": 0.24, "largest_longitudinal_d_pC_per_N": 1.9, "largest_shear_d_pC_per_N": 3.0, "size_of_hydrostatic_d_pC_per_N": 0.5, "largest_longitudinal_g_mV_m_per_N": 10.2, "largest_thickness_coupling_k2_percent": 0.2, "largest_shear_thickness_coupling_k2_percent": 0.3, "largest_clamped_film_e31f_C_per_m2": 0.29, "largest_harvesting_figure_GPa": 0.44, "e_C_per_m2": {"e15": 0.02, "e24": -0.11, "e31": 0.04, "e32": -0.19, "e33": 0.24}, "d_pC_per_N": {"d15": 0.3, "d24": -1.7, "d31": 0.2, "d32": -1.6, "d33": 1.9}, "elastic_constants_GPa": {"C11": 271, "C12": 86.5, "C13": 71.0, "C22": 215, "C23": 73.0, "C33": 184, "C44": 61.7, "C55": 57.7, "C66": 65.9}}, "ground_state": {"method": "r²SCAN", "program": "dft", "energy_above_hull_meV_per_atom": 4, "magnetic_order": "none"}, "notes_on_the_results": {"notes": ["The longitudinal e is largest in size along c, at +0.24 C/m². Of that, −0.01 comes from the electrons with the atoms held, and +0.25 from the atoms' shifts, to which the vibration at 72 cm⁻¹ (47% Y and 37% O, by kinetic energy) gives +0.41.", "A plate's most nearly longitudinal thickness vibration has a coupling k² of up to 0.2%, with the plate's normal along c. Along it, the static permittivity with the cell held is 20.8, and the stiffness against stretching is 184 GPa. A shear thickness vibration's k² is up to 0.3%, with the normal along (x, y, z) = (0.00, 0.52, 0.85). Its motion is along (x, y, z) = (0.00, 0.83, −0.56), with an e of 0.19 C/m² in size and a stiffness at zero field of 62.6 GPa. The static permittivity along that normal is 19.9.", "In a film that its substrate holds in the plane, the transverse coefficient e₃₁,f, which is the charge on its faces for a stretch in the plane, is up to 0.29 C/m² in size, with the film's normal along c. With that normal, e₃₁,f is −0.29 C/m² for a stretch along (x, y, z) = (0.00, 1.00, 0.00), against −0.06 for one across that. Of the −0.29, +0.01 comes from the electrons with the atoms held, and −0.30 from the atoms' shifts. The harvesting figure e₃₁,f²/ε is up to 0.44 GPa, with the normal along c, where the film's relative permittivity is 20.8.", "In size, the largest longitudinal d is 1.9 pC/N, along c. The largest voltage coefficient g of a plate with electrodes on its faces, which is d over the free crystal's permittivity, both along its normal, is 10.2 mV m/N, along c. The largest shear coefficient of any cut is 3.0 pC/N in size, with the field along (x, y, z) = (0.00, 0.53, 0.85), and the shear in a plane that contains the field. The hydrostatic coefficient, which is the polarisation that an equal pressure on all sides gives, is 0.5 pC/N in size. For a field along the polar axis, in whichever sense gives the larger result, the least of the three principal strain coefficients is −1.6 pC/N."]}, "run_times": {"this_property": ["r²SCAN DFPT Γ-point phonons, permittivity and Born charges with their ground state (28 atoms, 24 k-points, further k-points of its own for the field's response): 73 s on 16 vCPUs (AMD EPYC).", "r²SCAN single point with Berry-phase polarisation, 7 runs (28 atoms, 42 k-points): 45 to 65 s each on 4 vCPUs (Intel Xeon), summing to 6.7 min.", "Together these used 46 vCPU-minutes."]}}